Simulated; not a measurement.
{"formula": "NiRh3Ga2", "space_group": "P4/mmm", "property": "relaxed structure and formation energy", "method": {"name": "r²SCAN", "program": "dft", "known_error": "On magnetic metals in our tests, it missed measured formation enthalpies by 0.08 eV per atom and volumes by 2% on average. Its competing phases and elements may have used any of our builds. Put on one zero, their energies agreed within 0.13 meV per atom in nine of ten, but about one magnetic run in fifty ended in another state."}, "notes": ["A learned potential took the relaxation's first steps, and DFT finished it. No distortion of lower symmetry was looked for, except any that an order of spins or orbitals brings, so the crystal may be unstable against one.", "The hull is built from a list of measured and predicted phases of these elements, in the same method. Most of those were relaxed by a learned potential and then loosely by DFT, which in a few left the potential's cell as it was.", "In our tests the cohesive energies of 22 transition metals missed by 0.4 eV per atom on average, and a compound carries its elements' errors in proportion.", "The states at the Fermi level are averaged over about 0.1 eV.", "A label such as Rh1 counts that element's sites, in the structure's order.", "The formation energy is relative to ferromagnetic fcc Ni, fcc Rh and α-Ga.", "r²SCAN can give a metal moments that are too large, or that the real one lacks, and can choose the wrong order."], "values": {"formation_energy_eV_per_atom": -0.488, "energy_above_hull_meV_per_atom": 52, "cohesive_energy_eV_per_atom": 4.93, "band_gap_eV": 0.0, "states_at_fermi_level_per_eV_per_atom": 0.43, "unenhanced_sommerfeld_coefficient_mJ_per_K2_per_mol_of_atoms": 1.0, "density_g_per_cm3": 10.65, "volume_Å3_per_atom": 13.17, "magnetic_order": "ferromagnetic", "kind_of_order_is_decided_in_this_method": true, "net_moment_μB_per_formula_unit": 1.88, "dimensions_of_bonding": 3, "is_polar": false, "nearest_neighbours_Å": {"Rh–Ga": 2.55, "Ni–Rh": 2.57}, "neighbours": {"Ni": "8 Rh at 2.57 Å, 2 Ga at 2.89 Å and 4 Ni at 2.99 Å", "Rh1": "8 Ga at 2.61 Å and 6 Rh (2 at 2.97 and 4 at 2.99 Å)", "Rh2": "4 Ga at 2.55 Å, 4 Ni at 2.57 Å and 6 Rh (1 at 2.91, 1 at 2.97 and 4 at 2.99 Å)", "Ga": "8 Rh (4 at 2.55 and 4 at 2.61 Å), 1 Ni at 2.89 Å and 5 Ga (4 at 2.99 and 1 at 3.07 Å)"}, "lowest_mixture_of_other_formulas": [{"formula": "NiRh4Ga3", "space_group": "R-3m", "share_of_atoms": 0.667, "formation_energy_eV_per_atom": -0.594, "structure_is_by_analogy": true}, {"formula": "Rh2NiGa", "space_group": "Fm-3m", "share_of_atoms": 0.333, "formation_energy_eV_per_atom": -0.409, "structure_is_from": "the Materials Project"}], "energy_above_that_mixture_meV_per_atom": 45}, "structure": {"cell": {"a": 2.989, "c": 8.843}, "sites": [["Ni", "1a", 0, 0, 0], ["Rh", "1d", 0.5, 0.5, 0.5], ["Rh", "2h", 0.5, 0.5, 0.1645], ["Ga", "2g", 0, 0, 0.3263]], "relaxed_in": "r²SCAN", "before_relaxation": {"source": "a calculated one from the Alexandria database", "space_group": "P4/mmm", "cell": {"a": 3.027, "c": 8.935}, "sites": [["Ni", "1a", 0, 0, 0], ["Rh", "1d", 0.5, 0.5, 0.5], ["Rh", "2h", 0.5, 0.5, 0.1643], ["Ga", "2g", 0, 0, 0.3256]]}}, "notes_on_the_results": {"notes": ["The crystal lies 52 meV per atom above another structure of this formula, one built by analogy with a form of TmRh₃Ga₂, in space group P-3m1. That structure has a formation energy of −0.539 eV per atom and 13.2 Å³ per atom, and is listed with 6 atoms in its primitive cell. On its own mesh of k-points, that structure's gap is zero in r²SCAN."]}, "run_times": {"relaxation_and_ground_state": ["The learned potential PET-OMat, first guess at the structure, which DFT may not use (6 atoms): 9 s on 4 vCPUs (Intel Xeon).", "r²SCAN single point, 16 runs: from 7 s (6 atoms, 392 k-points, light settings) to 80 s (12 atoms, 216 k-points, spin-polarised, light settings) on 4 vCPUs, summing to 7.5 min.", "r²SCAN single point, 6 runs (spin-polarised): from 9 s (12 atoms, 576 k-points) to 49 s (24 atoms, 288 k-points) on 16 vCPUs, summing to 2.4 min.", "r²SCAN relaxation (6 atoms, 432 k-points, spin-polarised, 6 steps): 34 s on 4 vCPUs (Intel Xeon).", "r²SCAN relaxation (24 atoms, 126 k-points, spin-polarised, 5 steps): 38 s on 16 vCPUs (AMD EPYC).", "r²SCAN single point with band energies (6 atoms, 1,152 k-points, bands at 247 k-points, spin-polarised): 21 s on 16 vCPUs (Intel Xeon).", "Together these used 87 vCPU-minutes."]}}